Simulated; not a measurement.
{"formula": "Y6AgSe5", "space_group": "C2/m", "property": "plasma frequency and Fermi velocity", "method": {"name": "r²SCAN", "program": "The DFT code and BoltzTraP2 26.3.1", "known_error": "In our tests on 28 metals, its plasma frequencies missed the measured ones by 13% in the median and were mostly too high, most of all in the magnets Fe and FeSn, at 1.7 and 2.6 times the measured."}, "notes": ["BoltzTraP2 interpolated the bands from 1567 irreducible k-points. The sums over the Fermi surface are at 300 K, without spin–orbit coupling. The plasma frequency is Drude's, unscreened. All electrons are taken to have one mean free path λ, which isn't calculated. Correlations that make electrons heavier are left out."], "values": {"plasma_frequency_eV": 2.46, "rms_fermi_velocity_1e5_m_per_s": 3.82, "resistivity_times_mean_free_path_1e-16_ohm_m2": 33.8, "lowest_plasma_frequency_eV": 2.19, "highest_plasma_frequency_eV": 2.66, "resistivity_times_mean_free_path_along_best_axis_1e-16_ohm_m2": 28.8, "resistivity_times_mean_free_path_along_worst_axis_1e-16_ohm_m2": 40.7}, "structure": {"cell": {"a": 7.105, "b": 12.316, "c": 7.096, "beta": 109.56}, "sites": [["Ag", "2a", 0, 0, 0], ["Y", "4i", 0.248, 0, 0.7511], ["Y", "8j", 0.253, 0.3342, 0.7538], ["Se", "2d", 0, 0.5, 0.5], ["Se", "4g", 0, 0.3347, 0], ["Se", "4h", 0, 0.1703, 0.5]], "relaxed_in": "r²SCAN", "starting_structure": "a calculated one from the Alexandria database"}, "ground_state": {"method": "r²SCAN", "program": "dft", "energy_above_hull_meV_per_atom": 0, "magnetic_order": "none"}, "notes_on_the_results": {"notes": ["The plasma frequency is 2.66 eV at 11° from the normal to the ab plane, 2.50 at 11° from a and 2.19 along b, with a root mean square of 2.46. On their own k-mesh, these sums have 0.39 states per eV and atom at the Fermi level.", "The resistivity times λ is 28.8 × 10⁻¹⁶ Ω m² at 14° from the normal to the ab plane, 34.0 at 14° from a and 40.7 along b, with a harmonic mean of 33.8."]}, "run_times": {"this_property": ["r²SCAN single point with band energies, 7 runs (12 atoms, 180 k-points): from 17 s (bands at 88 k-points) to 74 s (bands at 1,567 k-points) on 16 vCPUs (AMD EPYC), summing to 4.0 min.", "BoltzTraP2, band interpolation and Boltzmann transport, 4 runs (12 atoms, 6 bands): from 3 s (88 irreducible k-points) to 12 s (1,567 irreducible k-points) on 4 vCPUs (AMD EPYC), summing to 22 s.", "Together these used 65 vCPU-minutes."]}}